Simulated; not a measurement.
{"series": "recombinative desorption, as the reaction changes (crystal: Si₀.₇₅Ge₀.₂₅; face: (001)-2×1; cover of the other sites: H; site: neighbouring atoms of two dimers in one row; site's atoms: Si and Ge; strain: that of growth on Si)", "what_changes": "the reaction", "about": "These values are gathered from the members' own records, and the series may have further members that aren't given here. A pair of members is compared in the methods that have both. The methods disagree on it if two put it in opposite orders, each by more than any stated margin, and it's otherwise too close to tell if one is within that margin. Signs are counted likewise. A percentage is null where the mean size is within the margin. Agreement between methods doesn't show that they're right.", "quantities": [{"quantity": "the barrier from the lowest earlier minimum on the surface to the saddle, in eV", "methods_and_checks": ["Plane-wave PAW DFT on slabs in the DFT code, with no zero-point terms. A learned potential proposed the structures, r²SCAN+rVV10 converged them, and any other method is a single point on those. This sort of step missed our check against measurements. Against 6 measured barriers to the desorption of H₂ from Si, Ge and diamond, and of HCl and HBr from Ge, with zero-point terms added and the lowest of our mechanisms for each, r²SCAN+rVV10 was off by 0.33 eV on average (15% of their mean size), and too high in 4. On the same structures the error was 0.34 eV (15%) in HSE06-D3(BJ), 0.43 eV (19%) in rev-vdW-DF2, 0.49 eV (21%) in RPBE. Of 8 differences over 0.3 eV between those cases, r²SCAN+rVV10 had the right sign in 8, and was off by 0.63 eV (39%) on average. Most of the references rest on desorption peaks with an assumed prefactor, and are uncertain by about 15%. The largest misses, on diamond, are each for one mechanism. RPBE has no dispersion term, so can put a state that dispersion binds, as it does a large adsorbed molecule, far too high. The methods' agreement is therefore also counted without it."], "members": [{"member": "Cl* + H* → HCl(g), at neighbouring atoms of two dimers in one row (Si–Cl and Ge–H)", "note": "Its own record lists a doubt. Its saddle is very loose, or another motion's.", "r²SCAN+rVV10": 2.81, "HSE06-D3(BJ)": 2.77, "rev-vdW-DF2": 2.47, "RPBE": 2.49}, {"member": "H* + H* → H₂(g), at neighbouring atoms of two dimers in one row (Si–H and Ge–H)", "r²SCAN+rVV10": 2.03, "HSE06-D3(BJ)": 2.03, "rev-vdW-DF2": 1.74, "RPBE": 1.78}], "agreement": {"margin": 0.03, "all methods but RPBE": {"on_each_member's_sign": {"agree": 2, "disagree": 0}, "on_each_pair's_order": {"agree": 1, "disagree": 0}}, "all methods": {"on_each_member's_sign": {"agree": 2, "disagree": 0}, "on_each_pair's_order": {"agree": 1, "disagree": 0}}, "HSE06-D3(BJ) against r²SCAN+rVV10": {"on_each_member's_sign": {"agree": 2, "disagree": 0}, "on_each_pair's_order": {"agree": 1, "disagree": 0}, "mean_difference": -0.02, "mean_absolute_difference_as_percent_of_the_mean_size": 0.8, "mean_absolute_difference_in_changes_between_members_as_percent_of_their_mean_size": 5.1}, "rev-vdW-DF2 against r²SCAN+rVV10": {"on_each_member's_sign": {"agree": 2, "disagree": 0}, "on_each_pair's_order": {"agree": 1, "disagree": 0}, "mean_difference": -0.315, "mean_absolute_difference_as_percent_of_the_mean_size": 13.0, "mean_absolute_difference_in_changes_between_members_as_percent_of_their_mean_size": 6.4}, "RPBE against r²SCAN+rVV10": {"on_each_member's_sign": {"agree": 2, "disagree": 0}, "on_each_pair's_order": {"agree": 1, "disagree": 0}, "mean_difference": -0.285, "mean_absolute_difference_as_percent_of_the_mean_size": 11.8, "mean_absolute_difference_in_changes_between_members_as_percent_of_their_mean_size": 9.0}}}, {"quantity": "the largest rise on the whole way from the reactants to the products, any desorption included, in eV", "methods_and_checks": ["Plane-wave PAW DFT on slabs in the DFT code, with no zero-point terms. A learned potential proposed the structures, r²SCAN+rVV10 converged them, and any other method is a single point on those. This sort of step missed our check against measurements. Against 6 measured barriers to the desorption of H₂ from Si, Ge and diamond, and of HCl and HBr from Ge, with zero-point terms added and the lowest of our mechanisms for each, r²SCAN+rVV10 was off by 0.33 eV on average (15% of their mean size), and too high in 4. On the same structures the error was 0.34 eV (15%) in HSE06-D3(BJ), 0.43 eV (19%) in rev-vdW-DF2, 0.49 eV (21%) in RPBE. Of 8 differences over 0.3 eV between those cases, r²SCAN+rVV10 had the right sign in 8, and was off by 0.63 eV (39%) on average. Most of the references rest on desorption peaks with an assumed prefactor, and are uncertain by about 15%. The largest misses, on diamond, are each for one mechanism. RPBE has no dispersion term, so can put a state that dispersion binds, as it does a large adsorbed molecule, far too high. The methods' agreement is therefore also counted without it."], "members": [{"member": "Cl* + H* → HCl(g), at neighbouring atoms of two dimers in one row (Si–Cl and Ge–H)", "note": "Its own record lists a doubt.", "r²SCAN+rVV10": 2.91, "HSE06-D3(BJ)": 2.92, "rev-vdW-DF2": 2.77, "RPBE": 2.54}, {"member": "H* + H* → H₂(g), at neighbouring atoms of two dimers in one row (Si–H and Ge–H)", "r²SCAN+rVV10": 2.05, "HSE06-D3(BJ)": 2.09, "rev-vdW-DF2": 1.91, "RPBE": 1.79}], "agreement": {"margin": 0.03, "all methods but RPBE": {"on_each_member's_sign": {"agree": 2, "disagree": 0}, "on_each_pair's_order": {"agree": 1, "disagree": 0}}, "all methods": {"on_each_member's_sign": {"agree": 2, "disagree": 0}, "on_each_pair's_order": {"agree": 1, "disagree": 0}}, "HSE06-D3(BJ) against r²SCAN+rVV10": {"on_each_member's_sign": {"agree": 2, "disagree": 0}, "on_each_pair's_order": {"agree": 1, "disagree": 0}, "mean_difference": 0.025, "mean_absolute_difference_as_percent_of_the_mean_size": 1.0, "mean_absolute_difference_in_changes_between_members_as_percent_of_their_mean_size": 3.5}, "rev-vdW-DF2 against r²SCAN+rVV10": {"on_each_member's_sign": {"agree": 2, "disagree": 0}, "on_each_pair's_order": {"agree": 1, "disagree": 0}, "mean_difference": -0.14, "mean_absolute_difference_as_percent_of_the_mean_size": 5.6, "mean_absolute_difference_in_changes_between_members_as_percent_of_their_mean_size": 0.0}, "RPBE against r²SCAN+rVV10": {"on_each_member's_sign": {"agree": 2, "disagree": 0}, "on_each_pair's_order": {"agree": 1, "disagree": 0}, "mean_difference": -0.315, "mean_absolute_difference_as_percent_of_the_mean_size": 12.7, "mean_absolute_difference_in_changes_between_members_as_percent_of_their_mean_size": 12.8}}}, {"quantity": "the reaction energy, in eV", "methods_and_checks": ["Plane-wave PAW DFT on slabs in the DFT code, with no zero-point terms. A learned potential proposed the structures, r²SCAN+rVV10 converged them, and any other method is a single point on those. This sort of step missed our check against measurements. Against 6 measured barriers to the desorption of H₂ from Si, Ge and diamond, and of HCl and HBr from Ge, with zero-point terms added and the lowest of our mechanisms for each, r²SCAN+rVV10 was off by 0.33 eV on average (15% of their mean size), and too high in 4. On the same structures the error was 0.34 eV (15%) in HSE06-D3(BJ), 0.43 eV (19%) in rev-vdW-DF2, 0.49 eV (21%) in RPBE. Of 8 differences over 0.3 eV between those cases, r²SCAN+rVV10 had the right sign in 8, and was off by 0.63 eV (39%) on average. Most of the references rest on desorption peaks with an assumed prefactor, and are uncertain by about 15%. The largest misses, on diamond, are each for one mechanism. RPBE has no dispersion term, so can put a state that dispersion binds, as it does a large adsorbed molecule, far too high. The methods' agreement is therefore also counted without it."], "members": [{"member": "Cl* + H* → HCl(g), at neighbouring atoms of two dimers in one row (Si–Cl and Ge–H)", "note": "Its own record lists a doubt.", "r²SCAN+rVV10": 2.91, "HSE06-D3(BJ)": 2.92, "rev-vdW-DF2": 2.77, "RPBE": 2.43}, {"member": "H* + H* → H₂(g), at neighbouring atoms of two dimers in one row (Si–H and Ge–H)", "r²SCAN+rVV10": 2.05, "HSE06-D3(BJ)": 2.09, "rev-vdW-DF2": 1.91, "RPBE": 1.77}], "agreement": {"margin": 0.03, "all methods but RPBE": {"on_each_member's_sign": {"agree": 2, "disagree": 0}, "on_each_pair's_order": {"agree": 1, "disagree": 0}}, "all methods": {"on_each_member's_sign": {"agree": 2, "disagree": 0}, "on_each_pair's_order": {"agree": 1, "disagree": 0}}, "HSE06-D3(BJ) against r²SCAN+rVV10": {"on_each_member's_sign": {"agree": 2, "disagree": 0}, "on_each_pair's_order": {"agree": 1, "disagree": 0}, "mean_difference": 0.025, "mean_absolute_difference_as_percent_of_the_mean_size": 1.0, "mean_absolute_difference_in_changes_between_members_as_percent_of_their_mean_size": 3.5}, "rev-vdW-DF2 against r²SCAN+rVV10": {"on_each_member's_sign": {"agree": 2, "disagree": 0}, "on_each_pair's_order": {"agree": 1, "disagree": 0}, "mean_difference": -0.14, "mean_absolute_difference_as_percent_of_the_mean_size": 5.6, "mean_absolute_difference_in_changes_between_members_as_percent_of_their_mean_size": 0.0}, "RPBE against r²SCAN+rVV10": {"on_each_member's_sign": {"agree": 2, "disagree": 0}, "on_each_pair's_order": {"agree": 1, "disagree": 0}, "mean_difference": -0.38, "mean_absolute_difference_as_percent_of_the_mean_size": 15.3, "mean_absolute_difference_in_changes_between_members_as_percent_of_their_mean_size": 23.3}}}]}